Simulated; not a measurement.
{"formula": "SrMgPdAg", "space_group": "R3m", "property": "plasma frequency and Fermi velocity", "method": {"name": "r²SCAN", "program": "The DFT code and BoltzTraP2 26.3.1", "known_error": "In our tests on 28 metals, its plasma frequencies missed the measured ones by 13% in the median and were mostly too high, most of all in the magnets Fe and FeSn, at 1.7 and 2.6 times the measured."}, "notes": ["BoltzTraP2 interpolated the bands from 208 irreducible k-points. The sums over the Fermi surface are at 300 K, without spin–orbit coupling. The plasma frequency is Drude's, unscreened. All electrons are taken to have one mean free path λ, which isn't calculated. Correlations that make electrons heavier are left out."], "structure": {"cell": {"a": 4.631, "c": 15.899}, "sites": [["Sr", "3a", 0, 0, 0], ["Mg", "3a", 0, 0, 0.4907], ["Pd", "3a", 0, 0, 0.8023], ["Ag", "3a", 0, 0, 0.2017]], "relaxed_in": "r²SCAN", "starting_structure": "a calculated one from the Alexandria database"}, "values": {"plasma_frequency_eV": 5.14, "rms_fermi_velocity_1e5_m_per_s": 8.28, "resistivity_times_mean_free_path_1e-16_ohm_m2": 16.2, "lowest_plasma_frequency_eV": 4.1, "highest_plasma_frequency_eV": 5.59, "resistivity_times_mean_free_path_along_best_axis_1e-16_ohm_m2": 14.3, "resistivity_times_mean_free_path_along_worst_axis_1e-16_ohm_m2": 22.0}, "ground_state": {"method": "r²SCAN", "program": "dft", "energy_above_hull_meV_per_atom": 68, "magnetic_order": "none"}, "notes_on_the_results": {"notes": ["The plasma frequency is 5.59 eV in the ab plane and 4.10 along c, with a root mean square of 5.14. On their own k-mesh, these sums have 0.36 states per eV and atom at the Fermi level.", "The resistivity times λ is 14.3 × 10⁻¹⁶ Ω m² in the ab plane and 22.0 along c, with a harmonic mean of 16.2."]}, "run_times": {"this_property": ["r²SCAN single point with band energies, 3 runs (4 atoms, 675 k-points): from 13 s (bands at 80 k-points) to 22 s (bands at 208 k-points) on 4 vCPUs, summing to 56 s.", "BoltzTraP2, band interpolation and Boltzmann transport, 2 runs (4 atoms, 3 bands): 6 s (208 irreducible k-points) and 7 s (80 irreducible k-points) on 4 vCPUs (AMD EPYC).", "Together these used 4.6 vCPU-minutes."]}}